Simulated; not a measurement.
{"formula": "CrRuZn2", "space_group": "P4mm", "property": "magnetic ground state among collinear orders", "method": {"name": "r²SCAN", "program": "dft", "known_error": "On metals of V to Ni other than oxides and halides in our tests, it told rightly whether a magnet has a net moment or is an antiferromagnet in 82 of 96, made strong magnets' net moments 14% too large on average, and gave moments to 13 of 22 that have no magnetic order. Its competing phases and elements may have used any of our builds. Put on one zero, their energies agreed within 0.13 meV per atom in nine of ten, but about one magnetic run in fifty ended in another state."}, "notes": ["The moments are spins alone, and a site's is that within a sphere whose radius is about 0.4 of its atom's shortest bond.", "r²SCAN puts the magnetic metals Cr, Fe and Co too low in energy beside many of their compounds, so one that has been made can seem unstable, most of all where that element is among its competing phases.", "Plain r²SCAN's moments in the antiferromagnetic metals that we tested were about right where the measured ones are large, but 1 to 2 μB too high where those are about 2 μB or less. Plain r²SCAN also gives moments, small or large, to many metals that have no magnetic order."], "caution": "Some of these results are doubtful; see the notes after them.", "structure": {"cell": {"a": 3.022, "c": 5.902}, "sites": [["Cr", "1a", 0, 0, 0], ["Ru", "1b", 0.5, 0.5, 0.2206], ["Zn", "1a", 0, 0, 0.4844], ["Zn", "1b", 0.5, 0.5, 0.7312]], "relaxed_in": "r²SCAN", "starting_structure": "a calculated one from the Alexandria database"}, "values": {"magnetic_order": "antiferromagnetic", "kind_of_order_is_decided_in_this_method": true, "net_moment_μB_per_formula_unit": 0.0, "site_moments_μB": {"Cr": [2.36, -2.36]}, "list_of_orders": [{"order": "the ground state's order (spins opposed in half of the Cr–Cr pairs at 3.02 Å and all at 5.90 Å)", "energy_meV_per_magnetic_atom": -110}, {"order": "spins opposed in all of the Cr–Cr pairs at 3.02 Å and all at 5.90 Å", "energy_meV_per_magnetic_atom": -20}, {"order": "spins opposed in all of the Cr–Cr pairs at 3.02 Å and none at 5.90 Å", "energy_meV_per_magnetic_atom": -7.2}, {"order": "parallel spins", "energy_meV_per_magnetic_atom": 0}]}, "ground_state": {"method": "r²SCAN", "program": "dft", "energy_above_hull_meV_per_atom": 118}, "notes_on_the_results": {"notes": ["By their coarse meshes of k-points, the list's energies can be several meV off.", "Spins are opposed in half of the Cr–Cr pairs at 3.02 Å and in all at 4.27 Å. The spins form alternating (101) layers, 2.7 Å apart.", "This is the lowest state found from 30 collinear starts. The list's distances and energies, per Cr, are from rougher runs with fewer k-points, on one structure close to the final one. With the two compared states relaxed and with the full k-points, this state lies 94 meV per Cr below the state whose large Cr spins are parallel. The list leaves out further states, from +19.6 up.", "In its magnetic order, a distortion strains the crystal by up to 2.3%, which is averaged out in the structure that is given."]}}